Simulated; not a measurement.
{"step": "SiH3CH3* → SiH2CH3* + H*", "covered_by": "(Cp)*, 6 in the cell, or 4.0 a nm²", "abbreviations": {"Cp": "cyclopentadienyl, C5H5"}, "face": "CoSi₂(111)", "about": "Part of a network of reactions for the thermal atomic layer deposition of CoSi2 on itself. The slab was cut from the crystal at rev-vdW-DF2's lattice (a = 5.349 Å), and is 10.7 Å thick, with its lowest 50% of atoms held and Si outermost. In rev-vdW-DF2 it had the lowest surface energy of 18 endings of 9 low-index faces that aren't polar, each in its smallest cell, at chemical potentials midway between those of the film's equilibria with its two neighbouring solids. In rev-vdW-DF2's tests of this slab with Cl, CO and an adatom, a finer k-mesh than the energies' moved an energy of adsorption by up to 0.02 eV (1.6%), a wider cell (where the site was the same) by 0.01 eV (1.2%), and more held layers by 0.09 eV (7.5%), where the percentages are of those energies' mean size.", "method": "Plane-wave PAW DFT in our DFT code. rev-vdW-DF2 made the structures and vibrations, from starts that learned potentials proposed, and r²SCAN+rVV10, optB88-vdW and RPBE are single points on those structures. optB88-vdW is close kin to rev-vdW-DF2, so their agreement shows little. RPBE has no dispersion, so it binds large fragments too weakly, to the slab and to each other. A star marks what is adsorbed. Energies are electronic, with no zero-point energy unless they say so. PET-MAD ran with D3 dispersion. The slab is Co48Si96, with its lowest 72 atoms held, in a cell of 1.49 nm² by 30 Å, with a dipole correction. Its k-mesh is 2×2 shifted for structures and 3×3 shifted for energies, which are extrapolated from a Gaussian smearing of 0.2 eV. Each energy had a search for lower electronic states. rev-vdW-DF2's also tested for a magnet, and the other methods have spin only where it found one. In a bond or a structure the slab's atoms are marked (s) and the layer's (l), and z is from the slab's highest atom under the layer alone. Atoms count as bonded within 1.22 times the sum of their covalent radii plus 0.1 Å, and hollows of different stacking aren't told apart. Wavenumbers are with the slab held still, so by the reduced mass the stretch of a bond to one of its atoms is too low, by up to about half where that atom is much the lighter. The layer is held still too, so the stretch of a heavy atom's bond to one of its light atoms can be several times too low. The layer's copies are spectators, and whatever the equation names is added to them. Every structure has that same count, which stay whole on the slab but are arranged anew, and its energy is taken against the layer alone, as its own search arranged it, which needn't be the lowest way. What is added can squeeze the spectators into the rest of a small cell, which can cost more than on a wide face at this coverage. Only a metal atom that is added, bare or in a complex, may bond to spectators, and not if one of its ligands is their like. Any other bond to one counts as another species, and so as another step. Whether such a layer would form, or last at a process's temperature, isn't tested here. Each reactant and product is at its lowest found, in a cell of its own with the whole layer. But SiH3CH3* was sought by landing the free molecule, so a lower form may lie behind a barrier. A path may pass through such a form, and the values still count from the given one.", "the_layer_alone_in_rev-vdW-DF2": {"copies_by_their_bonds": {"C to 1 Si": 3, "C to 1 Co; C to 1 Si (×2)": 1, "C to 1 Co; C to 1 Co and 1 Si; C to 1 Si": 1, "C to 1 Co and 1 Si (×4); C to 1 Si": 1}}, "search": "The learned potential PET-MAD began 18 scans and 40 guesses with the bonds half made, tried tops in 128 further arrangements of the spectators, and refined the lowest. DFT tried 3 of its lowest paths, and a lower one may exist. Moves between sites, of the spectators too, are taken to be faster than the step.", "known_errors": ["Against 15 barriers of small molecules on Ru, Rh, Ir and NiAl, derived from measurements (three are those of functionals that match molecular beams, one of them RPBE), the mean absolute error was 0.41 eV (46% of the mean size) in rev-vdW-DF2, 0.50 (55%) in r²SCAN+rVV10, 0.35 (39%) in optB88-vdW and 0.16 (18%) in RPBE. On average rev-vdW-DF2 put the 7 from the gas 0.56 eV (77%) too low, the 5 splittings on the surface 0.29 eV (31%) too low and the 3 recombinations 0.28 eV (22%) too high. In rev-vdW-DF2, 29 differences between them of over 0.2 eV (0.87 on average) were 58% off, and 86% had the right sign. So rev-vdW-DF2 missed our pass mark (0.2 eV and 25%, with differences under 50% off and 85% right in sign). RPBE met it. Trends between faces are barely tested. No measured case had a halogen, a precursor or a large ligand, or was on Mo or a silicide.", "That check is of clean faces. Among spectators only two values were checked, water's binding among O on Ru and CO's barrier to burning among O on Rh (with 0.44 of a layer, against the measured 0.5), and the mean absolute error was 0.18 eV (20% of the mean size) in rev-vdW-DF2, 0.33 (37%) in r²SCAN+rVV10, 0.18 (21%) in optB88-vdW and 0.27 (30%) in RPBE. These are too few for a pass.", "A lower arrangement may exist. A fragment that is no step's reactant has seldom had such a start.", "Of 161 random states and tops on covered faces, a search twice as long from another seed found one lower by over 0.1 eV for 29 (18%), by 1.12 eV at most, and only a higher one for 25. It found one for 1 of the 2 that had none.", "In 14 random cases with no spin in the narrower cells, VASP's r²SCAN+rVV10 gave the saddles' heights over their two ends within 0.008 eV of this program's on average (1.0% of their mean size), and 0.04 eV at worst."], "outcome": "The top is a saddle that was converged on DFT's forces, with a negative curvature along its mode. DFT relaxations from its two sides gave the structures before and after it. Those could stop at 0.05 eV/Å, so either may be a shelf and no true minimum. The saddle's mode hardly changes the reacting Si–H distance, so it's mainly another motion, such as a turn, a slide or an approach to the slab.", "top_above_the_reactants_eV": {"covered": {"rev-vdW-DF2": 1.27, "r²SCAN+rVV10": 1.25, "optB88-vdW": 1.34, "RPBE": 1.86, "range": "0.61 eV, 43% of their mean size (0.09 eV without RPBE)"}, "clean": {"r²SCAN+rVV10": 0.24, "optB88-vdW": 0.5, "RPBE": 0.54}}, "top_above_the_free_molecule_eV": {"covered": {"rev-vdW-DF2": 0.92, "r²SCAN+rVV10": 0.89, "optB88-vdW": 0.87, "RPBE": 2.09, "range": "1.22 eV, 102% of their mean size (0.05 eV without RPBE)", "signs": "agree"}, "clean": {"r²SCAN+rVV10": -0.04, "optB88-vdW": 0.16, "RPBE": 0.68}}, "top_above_the_products_eV": {"covered": {"rev-vdW-DF2": 1.33, "r²SCAN+rVV10": 1.65, "optB88-vdW": 1.16, "RPBE": 1.15, "range": "0.50 eV, 38% of their mean size (0.49 eV without RPBE)"}, "clean": {"r²SCAN+rVV10": 1.47, "optB88-vdW": 1.29, "RPBE": 1.26}}, "reaction_energy_eV": {"covered": {"r²SCAN+rVV10": -0.41, "optB88-vdW": 0.18, "RPBE": 0.72, "signs": "differ"}, "clean": {"rev-vdW-DF2": -0.95, "r²SCAN+rVV10": -1.23, "optB88-vdW": -0.78, "RPBE": -0.72}}, "rise_of_the_top_from_the_clean_face_eV": {"r²SCAN+rVV10": 0.93, "optB88-vdW": 0.72, "RPBE": 1.41, "signs": "agree"}, "rates": {"about": "By transition-state theory, at kT/h over the highest in free energy of the top and the two sides, with no tunnelling, diffusion or count of equivalent paths. Where two fragments meet, a constant is per site, and is to be multiplied by both coverages. The adsorbate's atoms vibrate harmonically on a rigid slab, with imaginary modes and those under 50 cm⁻¹ raised to that, which understates the entropy of what is loosely bound. They leave out the layer's own vibrations and the entropy of its arrangements.", "°C": [200, 300, 400], "forward": {"rev-vdW-DF2_zero_point_change_to_the_top_eV": -0.02, "rev-vdW-DF2_prefactor_over_the_top_at_300_°C_per_s": "1.3e+11", "log10_rate_constant_per_s": {"rev-vdW-DF2": [-2.1, 0.2, 1.8], "r²SCAN+rVV10": [-1.9, 0.4, 2.0], "optB88-vdW": [-2.9, -0.4, 1.3], "RPBE": [-8.5, -5.1, -2.7], "range": [6.6, 5.5, 4.7], "range_without_RPBE": [1.0, 0.8, 0.7]}}, "backward": {"rev-vdW-DF2_zero_point_change_to_the_top_eV": -0.01, "rev-vdW-DF2_prefactor_over_the_top_at_300_°C_per_s": "3.2e+13", "log10_rate_constant_per_s": {"rev-vdW-DF2": [-0.6, 1.9, 3.7], "r²SCAN+rVV10": [-4.1, -0.9, 1.3], "optB88-vdW": [1.2, 3.4, 4.9], "RPBE": [1.4, 3.5, 5.1], "range": [5.5, 4.4, 3.8], "range_without_RPBE": [5.3, 4.3, 3.6]}}, "from_the_gas": {"about": "Of an ideal gas that is trapped at every collision, and then either leaves or takes this step, on 15 sites a nm². It assumes a free way to where the path begins, which may be a ready hole in the layer, so the real chance may be orders of magnitude lower.", "collisions_per_site_and_s_at_10_Pa": [12000.0, 11000.0, 10000.0], "log10_chance_per_collision_if_the_way_in_is_free": {"rev-vdW-DF2": [-14.2, -12.3, -11.0], "r²SCAN+rVV10": [-13.8, -12.0, -10.7], "optB88-vdW": [-13.7, -11.9, -10.6], "RPBE": [-26.6, -22.6, -19.7], "range": [12.9, 10.7, 9.1], "range_without_RPBE": [0.5, 0.4, 0.4]}}}, "in_rev-vdW-DF2": {"apart": {"SiH3CH3*": "it lies clear of the slab", "SiH2CH3*": "Si to 1 Co and 2 Si; H to 1 Si", "H*": "H to 1 Co and 1 Si"}, "along_the_path": {"before": {"eV_against_the_top_on_the_structures_mesh": -0.93, "parting_Si5–H8_Å": 1.5, "bonded": "it lies clear of the slab"}, "top": {"eV_against_the_top_on_the_structures_mesh": 0.0, "parting_Si5–H8_Å": 1.58, "bonded": "H to 1 Co"}, "after": {"eV_against_the_top_on_the_structures_mesh": -0.39, "parting_Si5–H8_Å": 2.08, "bonded": "Si to 1 Co and 2 Si; H to 1 Co and 1 Si"}}, "at_the_top": {"bonds_to_the_slab_Å": {"H8–Co(s)": [1.8]}, "own_bonds_Å": {"C1–H2": 1.1, "C1–H3": 1.1, "C1–H4": 1.1, "C1–Si5": 1.88, "Si5–H6": 1.48, "Si5–H7": 1.49, "Si5–H8": 1.58}, "bader_charge_e": 0.04, "bader_charges_e": {"C1": -0.72, "H2": 0.01, "H3": 0.03, "H4": 0.02, "Si5": 2.58, "H6": -0.64, "H7": -0.65, "H8": -0.59}, "work_function_eV": {"the_layer_alone": 4.06, "with_it": 3.92}, "wavenumbers_cm-1": "12i 88 103 147 170 176 312 530 599 676 755 834 864 878 919 1235 1400 1403 1582 2186 2219 2943 3011 3038", "to_the_nearest_spectators_Å": ["H7–H(l) 2.03", "H6–C(l) 2.44", "Si5–H(l) 2.72"], "structure_Å": "C1 0.00 0.00 3.87; H2 0.19 1.07 3.75; H3 -1.09 -0.17 3.90; H4 0.41 -0.31 4.84; Si5 0.82 -1.07 2.56; H6 2.28 -0.82 2.45; H7 0.57 -2.49 2.94; H8 0.19 -0.84 1.14; Co(s) 0.56 -1.06 -0.61; H(l) 1.45 -3.84 1.70; C(l) 4.61 -1.33 2.98; H(l) 1.81 1.45 2.29"}}, "notes": ["Some of the clean face's values are from a cell of another width.", "The two faces' tops are bound in unlike ways, so their difference includes a change of path.", "In RPBE the reactant lies above the free molecule at this structure, so barriers and rates from that state mean little there."], "run_times": ["a search for a fragment's layers with the learned potential PET-MAD (244 atoms): 6,794 s on 16 vCPUs (AMD EPYC).", "anneals by molecular dynamics, and relaxations with a learned potential, and not DFT (204 atoms): 115 s on one shared H100.", "relaxations with a learned potential, and not DFT (204 atoms): 3 s on one shared H100.", "rev-vdW-DF2 relaxation of a slab in our DFT code, 4 runs (204 atoms): 220 to 486 s each on 16 vCPUs (AMD EPYC).", "rev-vdW-DF2 single point on a slab in our DFT code, with a search for lower electronic states, 2 runs (204 to 212 atoms): 369 to 453 s each on 32 vCPUs (AMD EPYC).", "a search for a fragment's poses with the learned potential PET-MAD (152 atoms): 346 s on 16 vCPUs (Intel Xeon).", "a search for a step's saddles with the learned potential PET-MAD, 2 runs (152 to 212 atoms): 3,395 to 9,846 s each on 16 vCPUs (AMD EPYC, Intel Xeon).", "a search for a fragment's poses among spectators with the learned potential PET-MAD (212 atoms): 1,081 s on 16 vCPUs (AMD EPYC).", "rev-vdW-DF2 search for a saddle and its ends in our DFT code, with the learned potential PET-MAD choosing the steps (212 atoms): 15,142 s on 16 vCPUs (Intel Xeon).", "r²SCAN+rVV10 single point on a slab in our DFT code, with a search for lower electronic states, 2 runs (204 to 212 atoms): 197 to 243 s each on 32 vCPUs (AMD EPYC).", "optB88-vdW single point on a slab in our DFT code, with a search for lower electronic states, 2 runs (204 to 212 atoms): 70 to 92 s each on 32 vCPUs (AMD EPYC).", "RPBE single point on a slab in our DFT code, with a search for lower electronic states, 2 runs (204 to 212 atoms): 59 to 68 s each on 32 vCPUs (AMD EPYC, Intel Xeon).", "rev-vdW-DF2 single point on a slab in our DFT code, with a search for lower electronic states (204 atoms): 80 s on 16 vCPUs (AMD EPYC).", "rev-vdW-DF2 force constants of an adsorbate by finite differences in our DFT code, 2 runs (212 atoms): 1,182 to 1,302 s each on 16 vCPUs (Intel Xeon)."]}